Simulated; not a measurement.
{"formula": "BaO", "space_group": "Fm-3m", "property": "refractive index and optical absorption", "method": {"name": "r²SCAN by independent particles, moved to HSE06's gap, without excitons, local fields, phonons or spin–orbit coupling", "program": "dft", "known_error": "In our tests on 54 crystals with direct gaps over 1.2 eV, it missed the refractive index measured below the gap by 3% on average, while Abbe numbers were about a quarter too high, and absorption near the edge was often only half the measured."}, "notes": ["The onsets share the error of HSE06's gap. In our tests on 150 semiconductors to which it gave 1 to 4 eV, HSE06 missed the measured gap by 0.3 eV on average, and was up to about 1 eV too narrow in ionic ones.", "The remaining notes are on the crystal's structure and ground state.", "The gap in r²SCAN is typically 20 to 30% too narrow, by our tests."], "values": {"refractive_index_at_long_wavelengths": 1.92, "electronic_permittivity": 3.68, "refractive_index_at_589_nm": 1.97, "abbe_number": 26, "onset_of_direct_absorption_at_1_per_μm_eV": 3.56, "onset_above_band_gap_eV": 0.24, "onset_of_direct_absorption_at_10_per_μm_eV": 5.07, "direct_absorption_at_589_nm_per_μm": 0, "efficiency_of_an_ideal_solar_cell_0.5_μm_thick_by_direct_absorption_percent": 1.0}, "measured": ["The measured electronic permittivity is 3.83 (quoted on the web site homepages.ucl.ac.uk).", "Measured: electronic permittivity 3.9 (from n squared).", "Measured: electronic permittivity 3.9 (square of refractive index).", "Measured: electronic permittivity 4 (square of refractive index).", "Measured: refractive index 1.98 (rock-salt, at 589 nm).", "Measured: refractive index 1.98 (at 589 nm, made by fusion)."], "structure": {"cell": {"a": 5.544}, "sites": [["Ba", "4a", 0, 0, 0], ["O", "4b", 0.5, 0.5, 0.5]], "relaxed_in": "r²SCAN", "starting_structure": "a measured one from the Crystallography Open Database"}, "ground_state": {"method": "r²SCAN", "program": "dft", "energy_above_hull_meV_per_atom": 0, "magnetic_order": "none"}, "notes_on_the_results": {"notes": ["Every transition is moved up by 0.95 eV, which makes the least direct gap 3.32 eV, as in HSE06. That is also its band gap.", "The transition across r²SCAN's least direct gap, at X, is forbidden or nearly so: its Kane energy 2|p|²/m is under 0.01 eV. No transition at that point up to 3.0 eV higher has a mean Kane energy of 1 eV.", "Up to 10 eV, the mean ε₂, smoothed, has peaks of 4.7 at 7.9 eV and 6.6 at 9.2 eV."]}, "run_times": {"this_property": ["HSE06 single point (2 atoms, 6×6×6 k-mesh): 5 s on 16 vCPUs (AMD EPYC).", "r²SCAN single point with independent-particle optics, 2 runs (2 atoms, 7×7×7 k-mesh): 2 s (1 k-point for the optics, 10 empty bands) and 6 s (14 empty bands) on 4 vCPUs (Intel Xeon 6975P-C).", "Together these used 1.9 vCPU-minutes."]}}